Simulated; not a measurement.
{"formula": "Co4RhIr", "space_group": "Immm", "property": "orbital make-up of the electronic states", "method": {"name": "r²SCAN, with Löwdin's projections of the states", "program": "our DFT code", "known_error": "In our tests on 61 crystals, our DFT code and VASP agreed within 0.05 eV on a centre and 1 point on a share nine times in ten, but another choice of orbitals often changes a share by 10 to 60% of itself, and typically moves a centre by 0.1 eV, or by 0.3 for an early metal's d and 0.7 for a metal's p."}, "notes": ["Our DFT code projects the states on free atoms' orbitals, made orthogonal by Löwdin's method, and our own script averages over energy, so counts and shares are approximate.", "A shell's centre is the mean energy of the middle 80% of its filled states, over all its element's atoms, and its marks are the means around their 10% and 90% points. Its count includes its share of the bonds, so a formally empty shell has one too.", "Energies are from the Fermi level, and states are counted down to −12 eV. A shell may have gaps between its marks, so its centre is a mean and needn't be a level. Weight in a distant band can pull a mark far out, and the centre too.", "Densities of states are of both spins, and are converged to about 5%, except beside narrow peaks and in dips. Those at the Fermi level are averaged over about 0.1 eV, so beside a steep edge they take in its tail.", "The rest of the states lies in shells that aren't named, such as most elements' outer s, or in no orbital, as between the atoms. Most metals' empty p shells aren't projected on, so their neighbours' counts and shares take in part of that weight.", "These states are calculated without spin–orbit coupling, which would split Ir 5d.", "The remaining notes are on the crystal's structure and ground state.", "r²SCAN puts the magnetic metals Cr, Fe and Co too low in energy beside many of their compounds, so one that has been made can seem unstable, most of all where that element is among its competing phases.", "The magnetic orders were compared without spin–orbit coupling, which is strong on Rh and Ir, and can change which is lowest.", "r²SCAN can give a metal moments that are too large, or that the real one lacks, and can choose the wrong order."], "values": {"filled_shells": {"Co 3d": {"electrons_per_atom": 7.7, "centre_eV": -2.9, "lower_mark_eV": -5.1, "upper_mark_eV": -0.9}, "Rh 4d": {"electrons_per_atom": 8.4, "centre_eV": -3.0, "lower_mark_eV": -5.6, "upper_mark_eV": -0.8}, "Ir 5d": {"electrons_per_atom": 8.1, "centre_eV": -3.24, "lower_mark_eV": -5.7, "upper_mark_eV": -0.7}}, "states_at_the_fermi_level_per_eV_per_atom": 0.52, "mean_states_per_eV_per_atom_in_ranges_from_the_fermi_level": {"−1.5 to 0 eV": 1.3, "−0.3 to 0 eV": 0.53, "0 to 0.3 eV": 0.61, "0 to 1.5 eV": 1.07}, "shares_at_the_fermi_level_percent": {"Co 3d": 60, "Ir 5d": 14, "Rh 4d": 13, "the rest": 13}, "states_at_the_fermi_level_per_eV_per_atom_of_its_element": {"Co 3d": 0.47, "Rh 4d": 0.4, "Ir 5d": 0.43}}, "structure": {"cell": {"a": 4.045, "b": 5.149, "c": 7.002}, "sites": [["Co", "8l", 0, 0.2493, 0.3333], ["Rh", "2a", 0, 0, 0], ["Ir", "2d", 0.5, 0, 0.5]], "relaxed_in": "r²SCAN", "starting_structure": "a calculated one from the Alexandria database"}, "ground_state": {"method": "r²SCAN", "program": "our DFT code", "energy_above_hull_meV_per_atom": 40, "magnetic_order": "ferromagnetic"}, "notes_on_the_results": {"notes": ["Within 1.5 eV of the Fermi level the density of states, per eV and atom and averaged over about 0.1 eV, is highest (2.03) at −0.85 eV. Within 1.5 eV of the Fermi level it is lowest (0.49) at −0.10 eV."]}, "run_times": {"this_property": ["Our DFT code, r²SCAN single point with density of states (6 atoms, 11×11×11 k-mesh, 21×21×21 k-mesh for the density of states, spin-polarised): 45 s on 16 vCPUs (AMD EPYC)."]}}